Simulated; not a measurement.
{"formula": "Ca2Ni3O8", "space_group": "C2/m", "property": "refractive index and optical absorption", "method": {"name": "r²SCAN+U by independent particles, moved to HSE06's gap, without excitons, local fields, phonons or spin–orbit coupling", "program": "dft", "known_error": "In our test on pyrite, in which so large a shift was set by d levels, this method put the edge of absorption over 1 eV too high."}, "notes": ["The onsets share the error of HSE06's gap. In our tests on eight compounds of Cr, Fe, Co or Ni without moments, HSE06's gap was always wider than the measured one, by 0.5 to 2.3 eV, about as much as it lay above plain r²SCAN's.", "Coordinates of k are in the reciprocal axes of the conventional cell.", "The remaining notes are on the crystal's structure and ground state.", "In a compound of low-spin Fe, Co or Ni without moments, the gap in r²SCAN+U can be too wide as well as too narrow."], "caution": "Some of these results are doubtful; see the notes after them.", "structure": {"cell": {"a": 10.896, "b": 5.728, "c": 4.876, "beta": 109.31}, "sites": [["Ca", "4i", 0.2768, 0, 0.8335], ["Ni", "2a", 0, 0, 0], ["Ni", "4h", 0, 0.2528, 0.5], ["O", "4i", 0.0944, 0, 0.3995], ["O", "4i", 0.3989, 0, 0.5385], ["O", "8j", 0.0987, 0.2231, 0.8891]], "relaxed_in": "r²SCAN+U (U = 2.4 eV on Ni)", "starting_structure": "a calculated one from the Materials Project"}, "values": {"refractive_index_at_long_wavelengths": 2.51, "electronic_permittivity": 6.31, "refractive_index_at_589_nm": 2.76, "refractive_index_at_589_nm_by_polarisation": {"nearly perpendicular to the bc plane": 2.52, "at 3° from c": 2.87, "along b": 2.88}, "birefringence_at_long_wavelengths": 0.28, "birefringence_at_589_nm": 0.364, "abbe_number": null, "onset_of_direct_absorption_at_1_per_μm_eV": 2.71, "onset_above_band_gap_eV": 0.25, "onset_of_direct_absorption_at_10_per_μm_eV": 3.08, "direct_absorption_at_589_nm_per_μm": 0, "efficiency_of_an_ideal_solar_cell_0.5_μm_thick_by_direct_absorption_percent": 7.6}, "ground_state": {"method": "r²SCAN+U", "program": "dft", "energy_above_hull_meV_per_atom": 29, "magnetic_order": "none"}, "notes_on_the_results": {"notes": ["The shift to HSE06's gap, of 1.25 eV, is probably set by d or f levels. It would then be false for the other transitions, and this spectrum far from the real one.", "Every transition is moved up by 1.25 eV, which makes the least direct gap 2.69 eV, as in HSE06. The band gap in HSE06 is 2.47 eV, and without phonons nothing is absorbed between the two.", "The transition across r²SCAN+U's least direct gap, at a point near k = (0.03, 0.47, −0.29), is forbidden or nearly so: its Kane energy 2|p|²/m is under 0.01 eV. No transition at that point up to 3.0 eV higher has a mean Kane energy of 1 eV.", "The polarisations' onsets lie close together: their spread, from where one reaches 1 per μm to where all do, is 0.04 eV.", "Up to 10 eV, the mean ε₂, smoothed, has peaks of 12 at 4.9 eV and 3.1 at 7.8 eV.", "The mean index rises by 0.2726 from 656 to 486 nm, for an Abbe number of 6.5, which doesn't count, since the crystal absorbs at or near those wavelengths.", "Sunlight (AM1.5G) offers 6.6 mA/cm² above the band gap of 2.47 eV, of which a film 500 nm thick on a mirror, with no reflection at its front, absorbs 3.8. With only the radiative loss of a perfect absorber with that gap, a film's efficiency would be 7.6%.", "If this gap lies between the filled and the empty d levels of Ni, HSE06 may overstate it, since in pyrite it sets such levels over 1 eV farther apart than GW does (Zhang and Jiang, 2021, Front. Chem. 9, 747972). The onsets would then be too high, and the index too low.", "The remaining notes are on the crystal's structure and ground state.", "Learned potentials relaxed some other structures of this formula and put them higher, and DFT didn't calculate them, so one may still be lower."]}, "run_times": {"this_property": ["HSE06 single point with band energies (13 atoms, 135 k-points, bands at 6 k-points): 2.8 min on 16 vCPUs (Intel Xeon).", "r²SCAN+U single point with independent-particle optics, 2 runs (13 atoms, 300 k-points): 36 s (1 k-point for the optics, 42 empty bands) and 9.7 min (60 empty bands) on 4 vCPUs (AMD EPYC).", "Together these used 87 vCPU-minutes."]}}